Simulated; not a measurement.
{"formula": "SrAu2In5", "space_group": "Immm", "property": "optical response and colour of a metal", "method": {"name": "r²SCAN", "program": "dft", "known_error": "In our tests on 21 metals, its reflectance near 633 nm missed the measured one by 4 percentage points in the median, but by 19 to 28 in copper, TiN and AuAl₂, and in an earlier test by 38 in VN."}, "notes": ["The spectrum is that of independent particles, without local fields or spin–orbit coupling. The free electrons' damping isn't calculated, but taken as 0.1 eV. The transitions between bands are smeared by 0.1 eV, and their lifetimes, which would smooth peaks and dips, are left out.", "A reflectance is a flat surface's at normal incidence, and the colour is that of its mirror reflection in daylight. They and ε are means over polarisations. The film is free-standing and has that mean ε, and the sunlight is AM1.5G. The sphere is far smaller than the wavelength, and a value for a range is a mean over photon energy.", "r²SCAN puts the filled d bands of Au too high, so any transitions from them begin too low, in a true metal by some tenths of an eV.", "The lowest plasmon is taken as the first energy at which ε₁ rises through zero with an ε₂ under 2, or under 5 if that zero is sharp. The strongest peak of energy loss can lie far higher. Over 8 eV ε₁ often grazes zero, so the plasmon can be many eV wide, and another zero could have counted. Its energy hasn't been tested against measurement."], "structure": {"cell": {"a": 4.44, "b": 8.255, "c": 10.828}, "sites": [["Sr", "2a", 0, 0, 0], ["Au", "4j", 0.5, 0, 0.2394], ["In", "2d", 0.5, 0, 0.5], ["In", "8l", 0, 0.1912, 0.3528]], "relaxed_in": "r²SCAN", "starting_structure": "a calculated one from the Open Quantum Materials Database"}, "values": {"unscreened_plasma_energy_of_free_electrons_eV": 4.88, "least_unscreened_plasma_energy_over_polarisations_eV": 4.47, "polarisation_of_plasmon_and_onset": "along a", "lowest_plasmon_eV": 11.0, "interband_onset_eV": null, "reflectance_percent": {"450 nm": 70, "550 nm": 71, "633 nm": 72, "650 nm": 72}, "permittivity_at_633_nm": {"ε1": -18, "ε2": 29}, "interband_ε2": {"0.5 eV": 56, "0.75 eV": 62, "1 eV": 51, "1.25 eV": 45, "1.5 eV": 44, "2 eV": 27, "3 eV": 12, "5 eV": 2.7}, "plasmonic_quality_−ε1/ε2_at_633_nm": 0.62, "colour_CIELAB": {"L*": 87, "a*": 1, "b*": 1, "C*": 1}, "sunlight_absorbed_by_an_opaque_piece_percent": 29, "daylight_through_a_10_nm_film_percent": 16, "width_of_hyperbolic_range_eV": 0.0, "absorption_of_a_small_sphere_in_water_um2_per_um3": {"400 to 700 nm": 11, "700 to 1350 nm": 3.1}, "mean_interband_ε2_from_800_to_2500_nm": 52}, "ground_state": {"method": "r²SCAN", "program": "dft", "energy_above_hull_meV_per_atom": 43, "magnetic_order": "none"}, "notes_on_the_results": {"notes": ["The free electrons' plasma energy is 4.88 eV (5.6 along a, 4.5 along b and 4.5 along c). The plasmon is given for light polarised along a, where the crystal conducts best. That polarisation's ε₁ first rises through zero at 1.13 eV, but with an ε₂ of 30 that is too damped to count as a plasmon. The lowest zero that is sharp, or has little loss, is the plasmon at 11.00 eV.", "For light polarised along a, the ε₂ of the transitions between bands is already over 1 at 0.3 eV, the lowest energy that is looked at, so no onset is given. A clear window, in which it stays under 1 just above the plasmon, is looked for only where the plasmon lies under 5 eV.", "At 633 nm, depending on the polarisation, it reflects 73% along a, 70% along b and 73% along c, a contrast of 3 points.", "The absorption of a small sphere of it in water has no strong, clear peak between 0.5 and 5 eV, but rises to 189 μm² per μm³ by 5 eV. The sphere's plasmon needs ε₁ near −3.5 and a small ε₂.", "From 1.14 eV to 1.50 eV, ε₁ is negative for one polarisation and positive for another, and that is the widest of several such stretches. But to count as hyperbolic it has to be larger in size than ε₂ in both, and no such range is 0.05 eV wide. Within that stretch it comes nearest at 1.28 eV, where ε is 9.4 + 36i along a, −2.2 + 48i along b and −18 + 55i along c."]}, "run_times": {"this_property": ["r²SCAN single point with independent-particle optics (8 atoms, 288 k-points, 144-point k-mesh for the optics, 119 bands, k·p interpolation between the k-points): 2.0 min on 4 vCPUs (Intel Xeon)."]}}